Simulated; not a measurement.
{"title": "Ligand's substitution by a radical, on α-cristobalite SiO₂(101) with 4.9 single silanols per nm²: first SiH(NMe₂)₃ binds at O–H and loses NMe₂ as HNMe₂; and in this step the radical O replaces the grafted group's H, which leaves as a radical", "sort": "ligand's substitution by a radical", "process": "Steps of this sort occur in a plasma's half-cycle of atomic layer deposition. These molecules and this surface are one of many combinations that were calculated for comparison, and need not be a working process.", "equation": "O–SiH(NMe₂)₂* + O → O–SiO(NMe₂)₂* + H", "notation": "A star marks what is bound to the surface. The atoms before a grafted atom count the surface's hydrogens that its ligands have taken, and it may be bonded to more. NMe₂ is dimethylamido.", "surface": "α-cristobalite SiO₂(101) with 4.9 single silanols per nm², carrying the product of O–H* + SiH(NMe₂)₃ → O–SiH(NMe₂)₂* + HNMe₂. Its Si atom is bonded to one O of the face's own", "molecules": ["SiH(NMe₂)₃, tris(dimethylamino)silane (3DMAS)", "O, oxygen atom"], "series": [{"series": "on α-cristobalite SiO₂(101) with 4.9 single silanols per nm²: first SiH(NMe₂)₃ binds at O–H and loses NMe₂ as HNMe₂; and in this step the radical O replaces the grafted group's L, which leaves as a radical", "what_changes": "which ligand L reacts", "here": "H"}, {"series": "on α-cristobalite SiO₂(101) with 4.9 single silanols per nm²: first SiH(NMe₂)₃ binds at O–H and loses NMe₂ as HNMe₂; and in this step the radical R replaces the grafted group's H, which leaves as a radical", "what_changes": "the radical R", "here": "O"}], "method": {"slab": "The slab was cut from the bulk crystal, with two sheets of tetrahedra. Its lowest layers are held at the bulk's places, and their cut bonds are capped with H. Its top was annealed with the learned potential PET-MAD-S 1.6, and r²SCAN+rVV10 then chose among several forms. The cell has r²SCAN+rVV10's own lattice constants. For this record DFT relaxed all but the 40 held atoms of the slab's 131 (Si₃₃C₄H₂₈N₂O₆₄), in a periodic cell of 12.86 by 12.86 Å at 99° (1.63 nm²) that is 25 Å high. Any DFT that went into making the slab beforehand, as for its lattice constants, was done in our DFT code, another plane-wave PAW code.", "dft": "Plane-wave PAW DFT in VASP 6.6.1, with a cutoff of 500 eV, the Γ point alone, Gaussian smearing of 0.01 eV and a dipole correction. Each gas is one molecule in a box, at the same cutoff. The PAW datasets are VASP's C_GW_new, H_GW, N_GW_new, O_GW_new and Si, whose projectors are applied in real space on slabs. Structures were converged on r²SCAN+rVV10's own forces, to 0.03 eV/Å unless a doubt says otherwise, by our optimiser, in which a learned potential only chooses the next point. Each energy is then a single point from a fresh start, with its total moment held at a whole number. Where a closed shell on a slab had orbitals that polarise easily, or a narrow gap, a start with opposed moments was tried too, and a triplet if that won, if the gap was narrow or, in r²SCAN+rVV10, if one atom had filled and empty levels close together. A molecule with a small gap was tried at other total moments. Other methods began from r²SCAN+rVV10's moments, and on a slab kept an open shell's total. The lowest state is given, and that search can miss a lower one. The values in HSE06-D3(BJ), rev-vdW-DF2 and RPBE are such single points on r²SCAN+rVV10's structures, and not those methods' own minima or saddles. RPBE has no dispersion term, so can put a state that dispersion binds, as it does a large adsorbed molecule, far too high. Short launches in RPBE start each run, seed its spins, and print the charges of r²SCAN+rVV10's orbitals, which they then hold still. Their energies and forces, of which VASP can warn, aren't used.", "search": "Paths were searched with the potential PET-MAD (PET-MAD-S 1.6, learned from r²SCAN without spin), with D3(BJ) added. From 1 choice of reacting atoms it relaxed 160 poses with the bonds half made, tried to climb from 0 of them to saddles, and drove the bonds from 52 other starts, and found 0 paths. A path, or another reaction altogether, may exist.", "zero_point_terms": "They are harmonic, from the vibrations of 6 atoms at and around the reacting bonds, with all the others held. Each is for r²SCAN+rVV10's own states, and needn't suit a method whose value is between others. DFT's are from central differences of 0.03 Å, which soften the turning of an X–H, so that a free H₂'s or HF's reads up to about 200i cm⁻¹. "}, "known_errors": ["This sort of step hasn't been checked against measurements. Where 17 of our saddles' energies from the gas were set against experiments, mostly for small molecules on silicon and metals, r²SCAN+rVV10 was off by 0.38 eV on average (70% of their mean size), and too low in 16. On the same structures the error was 0.30 eV (55%) in rev-vdW-DF2, 0.28 eV (51%) in RPBE. These checks, and any counts of repeated searches, are from calculations in our DFT code, another code. On our DFT code's structures for 81 cases, VASP's barriers and energies differed from that code's by a mean 0.016 eV in r²SCAN+rVV10 (1.4% of their mean size), by 0.009 eV or less in HSE06-D3(BJ) and RPBE (under 1%), and by 0.031 eV in rev-vdW-DF2 (3%). In the 38 quickest of 64 cases that were repeated whole, r²SCAN+rVV10's values differed by a median 0.013 eV (1%). But three of those searches ended with another path or site, and had values up to fourfold, or 1.5 eV, apart.", "In 97 random steps of this kind, searched with one potential, a second search with twice the tries found a path more than 0.1 eV lower, or one with no barrier, in 16, where barriers averaged 0.9 eV. Three slower ones hadn't ended, and neither search can find a mechanism that wasn't among its routes.", "In our DFT code, a finer k-mesh moved barriers and reaction energies by under 0.01 eV on average (under 1%), and by 0.17 eV at most.", "Energies are electronic ones, extrapolated to no smearing, with no zero-point, thermal or entropy terms and no spin–orbit coupling. They hold for this slab and coverage, and the slab's size wasn't varied for this case."], "reacting_bonds": {"where_the_product's_search_began": "at the grafted Si", "bonds_to_form": ["Si112–O132"], "bonds_to_break": ["Si112–H113"]}, "outcome": "No path for this step was found, so the barrier is unknown. One search ended thus: “The search with the potential found no path.” The product is the lowest that a separate search with the potential found, relaxed by DFT. Another try, which DFT followed, gave no path either.", "values": [{"quantity": "barrier", "definition": "No path was found.", "eV": null}, {"quantity": "reaction energy", "definition": "The energy of the products apart less that of the reactants apart. It's negative where the step releases energy.", "eV": {"r²SCAN+rVV10": -2.64, "HSE06-D3(BJ)": -2.3, "rev-vdW-DF2": -2.7, "RPBE": -2.48}, "agreement": "The slab's 3 methods with dispersion agree on the sign, and span 0.40 eV, or 15% of r²SCAN+rVV10's value. RPBE, without dispersion, has the same sign as r²SCAN+rVV10.", "zero_point_term_to_add_eV": {"r²SCAN+rVV10": -0.15}}], "notes": ["HSE06-D3(BJ)'s exact exchange is on VASP's coarser grid (PRECFOCK = Fast). "], "states": {"about": "All of these are r²SCAN+rVV10's, unless a key names another method. An atom's number is its place in the cell, and a bonded neighbour is any atom within about 1.3 times the sum of the covalent radii, which at a saddle can be a mere contact. Stiff vibrations are the harmonic ones above 1300 cm⁻¹, of the atoms around the reacting bonds alone. An atom's moment is that within its Voronoi cell. A slab's gap and edges are those of the whole thin slab at its k-points, surface states and underside included, so they aren't the material's own. The dipole is the whole cell's, and is positive where its positive end is on top. Bader's charges are from VASP's smooth valence density, in basins that critic2 found, and in tests lay up to 0.23 e from those of our DFT code (about 6% of Si's, and 10% of H's). ", "in_order": [{"state": "the surface before the step", "is": "a minimum", "lengths_Å": {"Si112–H113": 1.48}, "stiff_vibrations_per_cm": [2229], "bonded_neighbours_Å": {"Si112": "H113 1.48, O104 1.63, N124 1.69, N115 1.76", "H113": "Si112 1.48"}, "bader_charges_e": {"Si112": 3.01, "H113": -0.66}, "gap_eV": {"r²SCAN+rVV10": 4.43, "HSE06-D3(BJ)": 5.27}, "band_edges_from_the_vacuum_eV": {"r²SCAN+rVV10": {"highest_filled": -5.45, "lowest_empty": -1.02}, "HSE06-D3(BJ)": {"highest_filled": -6.13, "lowest_empty": -0.86}}, "dipole_e_Å": 0.43}, {"state": "the arriving gas", "is": "an atom of O", "bonded_neighbours_Å": {"O132": "none"}, "bader_charges_e": {"O132": 0.0}, "moments_muB": {"molecule": 2.0, "O132": 2.0}}, {"state": "the surface after the step", "is": "a minimum", "lengths_Å": {"Si112–O132": 1.55}, "bonded_neighbours_Å": {"Si112": "O132 1.55, O104 1.63, N115 1.75, N124 1.77", "O132": "Si112 1.55"}, "bader_charges_e": {"Si112": 3.15, "O132": -1.52}, "moments_muB": {"cell": 1.0, "N124": 0.48, "N115": 0.34}, "gap_eV": {"r²SCAN+rVV10": 1.42, "HSE06-D3(BJ)": 1.99}, "band_edges_from_the_vacuum_eV": {"r²SCAN+rVV10": {"highest_filled": -6.05, "lowest_empty": -4.63}, "HSE06-D3(BJ)": {"highest_filled": -6.43, "lowest_empty": -4.44}}, "dipole_e_Å": 0.92}, {"state": "the leaving gas", "is": "an atom of H", "bonded_neighbours_Å": {"H113": "none"}, "bader_charges_e": {"H113": 0.0}, "moments_muB": {"molecule": 1.0, "H113": 1.0}}]}, "structures": {"about": "Positions in Å of the reacting groups and the atoms that hold them, with the vacuum along +z. The slab is periodic in its plane, so two bonded atoms may be printed a cell apart. The minima and saddles are r²SCAN+rVV10's.", "the surface before the step": "O104 4.86 11.61 14.21; Si112 4.42 11.76 15.77; H113 5.28 10.91 16.61; N115 2.78 11.11 15.83; N124 4.52 13.35 16.33", "the surface after the step": "O104 5.01 11.67 14.29; Si112 6.00 10.97 15.37; N115 5.24 11.32 16.90; N124 7.43 12.03 15.53; O132 6.42 9.48 15.23"}, "run_times": ["search for the lowest product with the learned potential PET-MAD and D3(BJ), 2 runs (132 to 141 atoms): 885 to 1,179 s each on 16 vCPUs (AMD EPYC).", "first guesses at the step's saddles with the learned potential PET-MAD and D3(BJ) (141 atoms): 659 s on 16 vCPUs (AMD EPYC).", "relaxations with a learned potential, and not DFT (131 atoms): 60 s on one shared H100.", "checks of the proposed structures with the learned potential PET-MAD and D3(BJ) (141 atoms): 99 s on 8 vCPUs (AMD EPYC).", "r²SCAN+rVV10 relaxation in VASP, with the learned potential PET-MAD choosing the steps, 4 runs (112 to 131 atoms): 765 to 1,923 s each on 16 vCPUs (AMD EPYC).", "r²SCAN+rVV10 single point in VASP, after a rough start in RPBE, 15 runs (112 to 132 atoms): 283 to 2,972 s each on 32 vCPUs (AMD EPYC, Intel Xeon).", "r²SCAN+rVV10 relaxation of a molecule in VASP, with the learned potential PET-MAD choosing the steps, 3 runs (1 to 29 atoms): 104 to 1,168 s each on 8 vCPUs (AMD EPYC).", "r²SCAN+rVV10 single point of a molecule in VASP, after a rough start in RPBE, 3 runs (1 to 29 atoms): 142 to 421 s each on 8 vCPUs (AMD EPYC, Intel Xeon).", "r²SCAN+rVV10 relaxation in VASP, with the learned potential PET-MAD choosing the steps, 8 runs (131 to 132 atoms): 679 to 5,316 s each on 32 vCPUs (AMD EPYC, Intel Xeon).", "search for the step's paths with the learned potential PET-MAD and D3(BJ) (132 atoms): 1,316 s on 16 vCPUs (AMD EPYC).", "rev-vdW-DF2 single point of a molecule in VASP, after a rough start in RPBE, 2 runs (1 atoms): 63 to 205 s each on 8 vCPUs (AMD EPYC, Intel Xeon).", "RPBE single point of a molecule in VASP, after a rough start in RPBE, 2 runs (1 atoms): 33 to 118 s each on 8 vCPUs (AMD EPYC, Intel Xeon).", "HSE06-D3(BJ) single point of a molecule in VASP, after a rough start in RPBE, 2 runs (1 atoms): 40 to 144 s each on 8 vCPUs (AMD EPYC, Intel Xeon).", "rev-vdW-DF2 single point in VASP, after a rough start in RPBE, 6 runs (131 to 132 atoms): 242 to 917 s each on 16 vCPUs (AMD EPYC, Intel Xeon).", "RPBE single point in VASP, after a rough start in RPBE, 6 runs (131 to 132 atoms): 176 to 720 s each on 16 vCPUs (AMD EPYC, Intel Xeon).", "HSE06-D3(BJ) single point in VASP, after a rough start in RPBE, 6 runs (131 to 132 atoms): 266 to 5,196 s each on 32 vCPUs (AMD EPYC).", "r²SCAN+rVV10 force constants by finite differences in VASP, 6 runs (131 to 132 atoms): 2,095 to 4,617 s each on 32 vCPUs (AMD EPYC, Intel Xeon).", "r²SCAN+rVV10 force constants by finite differences in VASP, 2 runs (1 atoms): 332 to 680 s each on 8 vCPUs (AMD EPYC).", "r²SCAN+rVV10 search for saddles and their ends in VASP, with the learned potential PET-MAD choosing the steps, 3 runs (132 atoms): 22,915 to 41,484 s each on 32 vCPUs (AMD EPYC, Intel Xeon)."]}